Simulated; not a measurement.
{"material": "amorphous La₅₀Al₄₀Hf₁₀ oxynitride with 31% N", "nominal_atomic_percent": {"Al": 17.08, "Hf": 4.27, "La": 21.35, "N": 17.76, "O": 39.54}, "how_its_cells_were_made": "The learned potential PET-MAD-S 1.6 cooled 6 melts of about 100 atoms (starting temperature 3800 to 4300 K) at 85 to 94 K/ps, with its pressure corrected to DFT's, to 45% of their starting temperature, and then to 300 K in a few ps. VASP, in r²SCAN+rVV10 without spin, then relaxed each glass's atoms and volume at 0 K. Springs kept the hot anions from pairing. So fast a quench leaves more disorder than a real glass has, and the composition may really crystallise or unmix.", "cell": "Number 6 of 6. One cell's values scatter about the glass's.", "atoms_in_the_cell": {"Al": 17, "Hf": 5, "La": 21, "N": 18, "O": 40}, "structure": {"method": "A learned potential's quench, last relaxed in r²SCAN+rVV10 by our DFT code.", "cubic_cell_side_angstrom": 11.56, "positions_angstrom": {"Al": [[1.42, 6.88, 3.18], [11.13, 8.21, 7.94], [2.59, 8.8, 9.06], [11.12, 2.25, 8.32], [9.91, 5.33, 9.75], [7.43, 7.76, 5.33], [4.98, 2.69, 4.34], [4.78, 9.97, 8.4], [6.78, 5.07, 3.13], [4.58, 8.11, 6.07], [6.56, 10.2, 6.58], [8.35, 7.67, 2.96], [9.17, 0.49, 0.64], [4.46, 8.29, 10.76], [8.06, 9.3, 0.38], [2.12, 7.9, 0.36], [8.31, 2.81, 4.91]], "Hf": [[9.72, 11.16, 6.8], [7.56, 11.13, 9.64], [10.71, 8.58, 4.42], [4.21, 10.97, 4.64], [10.84, 7.25, 0.66]], "La": [[7.87, 2.95, 9.44], [2.19, 1.7, 6.78], [3.0, 5.05, 5.34], [7.18, 5.92, 0.14], [11.35, 0.91, 3.53], [3.24, 4.73, 1.63], [10.33, 4.78, 2.93], [1.31, 5.56, 9.8], [4.97, 11.0, 0.54], [6.86, 4.94, 6.33], [1.63, 9.59, 5.98], [4.39, 6.07, 8.46], [4.36, 2.65, 10.29], [11.03, 5.27, 6.53], [8.08, 7.86, 8.93], [5.73, 1.66, 7.22], [5.04, 7.93, 2.99], [11.33, 10.67, 10.12], [11.35, 2.81, 0.1], [6.89, 2.52, 1.46], [7.49, 10.83, 3.61]], "N": [[7.35, 8.8, 1.99], [6.1, 8.99, 5.34], [10.71, 6.59, 8.67], [7.24, 6.57, 3.98], [10.63, 5.32, 11.45], [6.65, 3.52, 4.12], [10.12, 7.32, 2.59], [1.3, 6.58, 1.36], [3.79, 8.55, 7.65], [6.66, 9.79, 8.32], [4.85, 6.29, 6.11], [9.11, 10.61, 11.08], [2.38, 0.11, 4.96], [2.84, 7.32, 10.25], [6.31, 1.1, 9.77], [10.74, 10.51, 5.03], [3.87, 9.92, 10.01], [0.96, 9.29, 8.43]], "O": [[3.63, 1.58, 8.4], [5.5, 5.57, 1.94], [4.2, 2.99, 5.93], [4.74, 1.71, 0.83], [8.17, 5.45, 9.55], [8.66, 8.7, 4.47], [4.98, 10.44, 2.85], [0.54, 3.33, 7.25], [11.23, 7.79, 6.19], [0.57, 8.77, 11.54], [11.22, 0.9, 7.12], [7.83, 11.26, 6.04], [8.98, 0.6, 8.56], [7.8, 2.72, 6.63], [9.1, 1.54, 4.0], [1.03, 8.49, 3.77], [9.81, 9.48, 8.0], [2.28, 5.51, 7.66], [6.6, 9.74, 11.02], [3.57, 8.96, 4.85], [7.96, 6.98, 6.8], [5.74, 7.19, 10.22], [2.33, 3.89, 11.09], [8.08, 4.64, 1.97], [10.81, 0.54, 1.31], [5.73, 3.95, 8.31], [0.25, 1.45, 9.76], [10.23, 3.65, 9.07], [7.65, 0.31, 1.57], [6.36, 3.81, 11.18], [5.51, 1.0, 4.51], [3.81, 8.45, 0.89], [4.88, 10.99, 6.75], [8.94, 7.81, 11.31], [0.15, 3.03, 2.4], [3.72, 3.47, 3.41], [8.96, 2.16, 0.02], [0.63, 5.7, 4.36], [3.12, 6.41, 3.42], [9.42, 4.25, 5.06]]}}, "density": {"method": "The volume that VASP's r²SCAN+rVV10 gave after the learned potential's quench.", "known_error": "It was 4% from the measured density (root mean square) in 45 oxide glasses and dense films.", "g_per_cm3": 5.55}, "thermal_conductivity": {"method": "Calculated by the harmonic theory of Allen and Feldman, in r²SCAN+rVV10 without spin, by our plane-wave PAW DFT code. That relaxed the cell's atoms again at its volume, to 0.003 eV/Å, and found its force constants by perturbation theory, at 500 eV and Γ. They were interpolated to 4×4×4 wavevectors, with the long-ranged forces of the Born charges. A mode's diffusivity sums its couplings to the others by the heat flux, and we gave that sum's delta function a Gaussian's standard deviation of 1.1 meV, which is four spacings of the lower half of the modes. The modes have Bose–Einstein statistics, and the structure is frozen at every temperature. Anharmonicity, the long free paths of sound waves, any electrons' heat and a film's interfaces are left out.", "known_error": "It usually reads low, and it failed its check on films. For about 55 bulk oxide glasses at room temperature, it gave a median 0.8 of the measured value, and 0.65 to 1.1 for eight in ten. About a quarter of those were measured as diffusivities, which we multiplied by our own heat capacities. For 19 oxide and nitride films the median was 0.8 too, but that range was 0.5 to 1.6, and it predicted the changes between one laboratory's films no better than assuming none. In–Zn and In–Ga–Zn oxides read 0.45 to 0.75, and no oxide of Hf or Zr could be checked. Other temperatures are nearly unchecked, and the cold values can be much lower still, as Si₃N₄'s was at 100 K.", "cautions": ["Some of these results are doubtful; see the notes after them."], "at_300_k_w_per_m_k": 0.723, "along_x_y_and_z_at_300_k_w_per_m_k": [0.66, 0.742, 0.767], "by_temperature_w_per_m_k": {"100 K": 0.369, "150 K": 0.504, "200 K": 0.603, "250 K": 0.673, "300 K": 0.723, "400 K": 0.785, "500 K": 0.819, "600 K": 0.839}, "notes_on_the_results": {"cautions": ["In this cell, some interpolated modes away from Γ are imaginary, and are left out."]}}, "dielectric_response": {"method": "Perturbation theory in r²SCAN+rVV10 by our DFT code, on a shifted 2×2×2 mesh, with the ions' part from the harmonic modes at Γ. One soft mode can dominate that part in a cell.", "known_error": "These weren't themselves checked against measurements. In 356 oxide cells both constants were a median 2% above those of a method in VASP, whose static constant erred by about 25% against measured oxides. That one was 1.6 to 1.8 times too high for five of nine films with much La or Zr, and only 0.4 to 0.6 of the four highest measured constants, those of Nb₂O₅, SrTa₂O₆, LaLuO₃ and a bismuth borate.", "electronic_dielectric_constant": 4.32, "static_dielectric_constant": 20.6, "mean_born_charges_e": {"Al": 2.52, "Hf": 4.2, "La": 4.02, "N": -2.78, "O": -2.46}}, "run_times": ["r²SCAN+rVV10 relaxation, perturbation theory with a field and Allen–Feldman sums in our DFT code (101 atoms): 701 s on 16 vCPUs (AMD EPYC)."]}